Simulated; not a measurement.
{"formula": "LiBaAgAs2", "space_group": "I-4m2", "property": "electric field gradients and quadrupole couplings", "method": {"name": "r²SCAN", "program": "dft", "known_error": "In our tests on 74 crystals, 83 quadrupole couplings of various elements lay typically 10% from the measured ones, and within 25% four times in five, though small ones can be far off."}, "notes": ["The gradients are for atoms at rest. Vzz is the tensor's principal value of largest size. A coupling is the size of eQVzz/h, for the isotope's tabulated quadrupole moment Q (Stone, IAEA, INDC(NDS)-0833, 2021)."], "caution": "Some of these results are doubtful; see the notes after them.", "structure": {"cell": {"a": 4.577, "c": 10.862}, "sites": [["Li", "2a", 0, 0, 0], ["Ba", "2c", 0, 0.5, 0.25], ["Ag", "2b", 0, 0, 0.5], ["As", "4f", 0, 0.5, 0.6325]], "relaxed_in": "r²SCAN", "starting_structure": "a calculated one from the Open Quantum Materials Database"}, "values": {"sites": {"Li": {"Vzz_1e21_V_per_m2": -0.02}, "Ba": {"Vzz_1e21_V_per_m2": 3.07, "asymmetry": 0.0, "isotope": "137Ba", "quadrupole_coupling_size_MHz": 17.5, "highest_NQR_line_MHz": 8.76}, "Ag": {"Vzz_1e21_V_per_m2": -0.41, "asymmetry": 0.0}, "As": {"Vzz_1e21_V_per_m2": 27.9, "asymmetry": 0.59, "Vzz_axis": "along c (towards a neighbouring As)", "isotope": "75As", "quadrupole_coupling_size_MHz": 210, "highest_NQR_line_MHz": 111}}}, "ground_state": {"method": "r²SCAN", "program": "dft", "energy_above_hull_meV_per_atom": 0, "magnetic_order": "none"}, "notes_on_the_results": {"notes": ["By Löwdin's projections, As's p orbital along the axis of Vzz holds 1.01 electrons, and the two across it 1.48 each on average. These counts move charge from anions to cations, so they compare only between sites with like neighbours, and to about 0.03 electron. In our tests such counts followed large changes of a gradient, but not always those of about 10%.", "At Li, Ba and Ag, a coarser mesh of k-points may change the gradient by up to a quarter, or by 0.04 × 10²¹ V/m² where it is small.", "At Li the asymmetry comes out as 0.00, and 7Li's coupling and highest NQR line as 0.021 and 0.01 MHz. Only Vzz is given as a value, and it shows only that the gradient is near zero, since in a metal so small a one may be mostly the k-mesh's noise."]}, "run_times": {"this_property": ["r²SCAN single point with electric field gradients (5 atoms, 3,888 k-points): 12 s on 16 vCPUs (Intel Xeon).", "r²SCAN single point with electric field gradients (5 atoms, 1,600 k-points): 12 s on 4 vCPUs (AMD EPYC).", "r²SCAN single point (5 atoms, 864 k-points): 11 s on 4 vCPUs (AMD EPYC).", "Together these used 4.7 vCPU-minutes."]}}